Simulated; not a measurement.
{"formula": "TaNbCrRu", "space_group": "F-43m", "property": "optical response and colour of a metal", "method": {"name": "r²SCAN", "program": "dft", "known_error": "In our tests on 21 metals, its reflectance near 633 nm missed the measured one by 4 percentage points in the median, but by 19 to 28 in copper, TiN and AuAl₂, and in an earlier test by 38 in VN."}, "notes": ["The spectrum is that of independent particles, without local fields or spin–orbit coupling. The free electrons' damping isn't calculated, but taken as 0.1 eV. The transitions between bands are smeared by 0.1 eV, and their lifetimes, which would smooth peaks and dips, are left out.", "A reflectance is a flat surface's at normal incidence, and the colour is that of its mirror reflection in daylight. They and ε are means over polarisations. The film is free-standing and has that mean ε, and the sunlight is AM1.5G. The sphere is far smaller than the wavelength, and a value for a range is a mean over photon energy.", "The lowest plasmon is taken as the first energy at which ε₁ rises through zero with an ε₂ under 2, or under 5 if that zero is sharp. The strongest peak of energy loss can lie far higher. Over 8 eV ε₁ often grazes zero, so the plasmon can be many eV wide, and another zero could have counted. Its energy hasn't been tested against measurement.", "The remaining notes are on the crystal's structure and ground state.", "r²SCAN puts the magnetic metals Cr, Fe and Co too low in energy beside many of their compounds, so one that has been made can seem unstable, most of all where that element is among its competing phases."], "structure": {"cell": {"a": 6.242}, "sites": [["Ta", "4a", 0, 0, 0], ["Nb", "4b", 0.5, 0.5, 0.5], ["Cr", "4c", 0.25, 0.25, 0.25], ["Ru", "4d", 0.75, 0.75, 0.75]], "relaxed_in": "r²SCAN", "starting_structure": "a calculated one from the Alexandria database"}, "values": {"unscreened_plasma_energy_of_free_electrons_eV": 3.94, "lowest_plasmon_eV": 10.82, "interband_onset_eV": null, "reflectance_percent": {"450 nm": 60, "550 nm": 64, "633 nm": 68, "650 nm": 69}, "permittivity_at_633_nm": {"ε1": -3.3, "ε2": 50}, "interband_ε2": {"0.5 eV": 25, "0.75 eV": 53, "1 eV": 31, "1.25 eV": 40, "1.5 eV": 51, "2 eV": 46, "3 eV": 27, "5 eV": 18}, "plasmonic_quality_−ε1/ε2_at_633_nm": 0.07, "colour_CIELAB": {"L*": 84, "a*": 1, "b*": 4, "C*": 4}, "sunlight_absorbed_by_an_opaque_piece_percent": 37, "daylight_through_a_10_nm_film_percent": 10, "absorption_of_a_small_sphere_in_water_um2_per_um3": {"400 to 700 nm": 8.1, "700 to 1350 nm": 2.2}, "mean_interband_ε2_from_800_to_2500_nm": 41}, "ground_state": {"method": "r²SCAN", "program": "dft", "energy_above_hull_meV_per_atom": 59, "magnetic_order": "none"}, "notes_on_the_results": {"notes": ["The mean ε₁ first rises through zero at 0.45 eV, but with an ε₂ of 37 that is too damped to count as a plasmon. The lowest zero that is sharp, or has little loss, is the plasmon at 10.82 eV.", "Up to 8 eV, the mean ε₂ of the transitions between bands has local peaks of 53 at 0.8 eV, 59 at 1.8 eV and 20 at 5.2 eV. It is already over 1 at 0.3 eV, the lowest energy that is looked at, so no onset is given. A clear window, in which it stays under 1 just above the plasmon, is looked for only where the plasmon lies under 5 eV.", "Between 0.5 and 5 eV, a small sphere of it in water absorbs with its most prominent peak at 4.19 eV, where its cross-section for each volume is 31 μm² per μm³ and ε is −1.2 + 14i. The sphere's plasmon needs ε₁ near −3.5 and a small ε₂."]}, "run_times": {"this_property": ["r²SCAN single point with independent-particle optics (4 atoms, 1,024 k-points, 69 bands, k·p interpolation between the k-points): 46 s on 4 vCPUs (Intel Xeon)."]}}